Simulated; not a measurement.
{"material": "amorphous SiO₂/largely crystalline HfO₂ with an oxide layer of 75% V and 25% Nb", "family": "dipole layers between amorphous silica and largely crystalline hafnia", "design": {"dopant": "V", "codopant": "Nb", "share": 25}, "added_cations_1e14_per_cm2": {"Nb": 1.81, "V": 5.44}, "method": "Learned potentials made this structure. NEP89 quenched the two films, and PET-MAD relaxed them, and then, with every mass set to 25 u, melted the middle of the stack at 5000 K, held it at 3200 K for 4.5 ps, cooled it to 1400 K in 9 ps and then to 100 K, and relaxed it. r²SCAN at 500 eV (PAW, Γ point, dipole correction) then relaxed it for up to 12 steps, towards 0.12 eV/Å. Atoms tagged 0 stayed where the potentials put them, and those tagged 2 moved as one body. The undoped stacks' and crystalline oxides' values were calculated beforehand in the DFT code, with the same PAW files. A threshold shift is the vacuum step of a blank, which is the same stack with a layer of HfO₂, less this stack's.", "check_against_measurements": "This method missed its check: for six elements, differences between mean shifts were 0.32 V off, where 0.25 was allowed and predicting no change gives 0.44. That supports a large change's direction, and not its size. The other quantities are unchecked. No measured shift was compared for Nb. No measured shift was compared for V.", "limits": "There is no silicon channel, gate metal or fixed charge, and the layer was put at the interface by hand. The potentials have no explicit long-range electrostatics. PET-MAD's energies favour large dipoles more than r²SCAN's do, so it probably exaggerates differences between layers. The slab's free faces can set its gap. The melt's height is fixed by an assumed volume for each oxide, which the added thickness mostly repeats.", "note": "This is one small glass. Its step scatters from glass to glass by 0.6 to 1.2 V, depending on the layer, so only the mean of many is a prediction. A state's shares are as the DFT code divides it among the atoms, and another division would give other shares.", "zero_of_the_shifts": "The blank only adds HfO₂ to HfO₂, which should shift nothing, yet its vacuum step lies 0.26 ± 0.05 V from that of the stack with no layer, for an unknown cause. So the zero of these shifts is unsure by about that much, and those from the blank were mostly more negative than the measured ones.", "threshold_shift_of_all_cells_V": {"mean": -0.271, "standard_error": 0.072, "cells": 125, "mean_from_the_stack_with_no_layer": -0.012}, "r2SCAN": {"vacuum_step_hafnia_less_silica_eV": -1.04, "slab_gap_eV": 1.929, "highest_filled_state_shares": {"O": 0.95, "Si": 0.0, "Hf": 0.05, "Nb": 0.0, "V": 0.0}, "lowest_empty_state_shares": {"O": 0.26, "Si": 0.0, "Hf": 0.02, "Nb": 0.03, "V": 0.7}, "threshold_shift_V": -0.959, "largest_force_left_eV_per_angstrom": 0.08, "dopants": {"Nb": {"effective_coordination_number": 4.22, "oxygen_bond_angstrom": 1.9, "share_of_its_oxygens_on_Si": 0.0, "share_of_its_oxygens_on_Hf": 0.9}, "V": {"effective_coordination_number": 4.08, "oxygen_bond_angstrom": 1.746, "share_of_its_oxygens_on_Si": 0.13, "share_of_its_oxygens_on_Hf": 0.65}}, "Si_O_Si_bridges": 46, "oxygens_on_one_Si": 4, "O_O_bonds": 0}, "HSE06_on_that_structure": {"vacuum_step_hafnia_less_silica_eV": -1.088, "slab_gap_eV": 3.026}, "structure_from_the_learned_potentials": {"cell_angstrom": [10.5, 10.5, 30.0], "elements": "O O O O Si O O Si O O O Si O O Si O O Si O O O O O O O O O O Si O Si O Si O O Si O Si O O O O Si O Si O O Si O O Si Si Si O O Si O O O O O Si Si O Si Si O Si Si Si O O O O O O O O O O O Hf Hf O Hf Hf O O O O O O O O O O O O O Hf O Hf O Hf O O O Hf O O O O Hf O O O O O Hf O Hf O Hf Hf Hf Hf Hf Hf Hf Hf O O O Hf Hf O O Hf O O O Hf O Hf Nb O O O V O O V O O V O O O O Nb O O O V O O O O V O O V", "tags": "1011110101001111001100110100100110001000100101010101011100000001010010011121111122212121112221212222221212111222111122121121111121221222222211121111111111111111111111111111", "positions_angstrom": [[4.164, 1.951, 9.829], [8.316, 8.392, 5.473], [4.566, 5.504, 12.436], [0.772, 10.349, 12.605], [1.182, 1.424, 12.724], [6.445, 1.04, 13.398], [6.318, 6.711, 5.295], [2.785, 2.378, 10.59], [1.421, 1.264, 5.549], [6.185, 0.537, 10.632], [6.534, 1.057, 5.974], [5.37, 5.598, 5.986], [3.918, 9.851, 10.13], [4.397, 5.304, 9.72], [8.59, 8.653, 11.461], [0.038, 2.439, 12.123], [9.181, 1.003, 5.615], [1.27, 0.757, 8.846], [8.083, 9.989, 12.205], [8.026, 2.096, 11.576], [0.269, 9.429, 5.75], [5.67, 9.144, 5.782], [6.694, 5.503, 10.941], [3.213, 7.503, 9.005], [2.613, 5.385, 7.59], [9.056, 5.298, 19.289], [7.86, 4.992, 8.151], [8.038, 2.604, 7.332], [5.164, 5.966, 11.004], [3.978, 0.631, 5.75], [2.709, 4.539, 6.206], [9.118, 6.131, 10.128], [3.572, 8.313, 10.376], [3.137, 3.019, 6.503], [5.168, 0.045, 8.047], [8.206, 8.943, 8.374], [1.032, 10.069, 9.886], [0.126, 0.5, 6.132], [1.202, 4.577, 5.613], [2.591, 0.856, 7.919], [1.474, 2.171, 9.645], [9.595, 8.329, 7.795], [6.825, 8.054, 6.056], [4.886, 7.569, 10.983], [2.78, 1.459, 6.418], [2.729, 3.842, 11.303], [8.992, 4.563, 5.811], [8.186, 5.862, 11.448], [10.44, 6.802, 5.821], [2.542, 1.371, 11.83], [10.389, 5.257, 6.294], [0.998, 9.332, 11.349], [3.793, 6.082, 8.43], [10.181, 8.434, 11.415], [9.432, 3.589, 9.896], [7.143, 0.795, 11.935], [3.939, 5.173, 5.318], [8.042, 10.459, 7.808], [7.034, 8.044, 7.685], [0.086, 0.824, 7.745], [4.993, 6.322, 7.387], [9.786, 8.22, 6.18], [7.77, 4.099, 6.801], [8.051, 8.835, 9.946], [9.235, 4.966, 9.02], [4.91, 0.502, 9.612], [6.305, 4.276, 6.143], [5.329, 0.082, 6.424], [9.238, 3.156, 11.461], [7.97, 1.132, 6.696], [10.423, 5.112, 7.928], [2.301, 8.367, 11.398], [10.317, 8.205, 18.614], [6.634, 5.805, 18.251], [5.694, 7.075, 24.651], [9.893, 7.126, 21.015], [7.392, 8.517, 17.312], [3.723, 1.701, 19.451], [4.816, 5.48, 15.68], [2.961, 3.526, 17.152], [8.457, 1.823, 22.889], [1.737, 8.82, 24.277], [4.323, 0.072, 23.178], [0.024, 4.028, 16.161], [9.571, 3.574, 23.178], [0.198, 5.232, 20.572], [5.735, 5.318, 22.695], [3.207, 7.643, 14.272], [4.389, 2.944, 13.274], [6.97, 3.495, 20.626], [8.136, 7.07, 24.703], [2.884, 0.071, 24.702], [3.208, 5.322, 22.89], [2.283, 8.94, 20.526], [0.444, 7.073, 24.649], [4.418, 3.669, 21.008], [5.694, 3.571, 24.653], [0.487, 8.82, 22.692], [2.885, 3.571, 24.705], [1.736, 5.321, 24.277], [8.136, 0.071, 24.702], [6.989, 8.82, 24.279], [5.345, 3.489, 18.677], [1.737, 1.819, 24.278], [2.01, 6.333, 20.66], [0.485, 5.322, 22.691], [2.208, 7.547, 18.381], [0.309, 8.926, 20.525], [4.547, 7.112, 21.086], [3.208, 1.822, 22.889], [8.459, 8.82, 22.888], [8.456, 5.322, 22.887], [5.901, 4.348, 16.995], [0.926, 5.297, 18.516], [7.03, 6.876, 20.506], [3.992, 5.604, 19.116], [8.136, 3.573, 24.705], [5.735, 1.813, 22.695], [3.064, 9.338, 15.646], [0.484, 1.812, 22.693], [5.934, 5.122, 20.303], [9.826, 0.118, 21.056], [6.988, 1.819, 24.279], [5.941, 8.659, 20.616], [1.729, 3.271, 15.636], [3.211, 3.632, 19.116], [3.319, 10.234, 19.405], [8.175, 7.18, 18.773], [4.322, 3.572, 23.182], [5.659, 2.016, 20.366], [2.885, 7.071, 24.703], [5.736, 8.819, 22.695], [4.848, 0.014, 20.987], [9.573, 0.072, 23.176], [6.988, 5.321, 24.28], [3.208, 8.821, 22.888], [0.444, 3.573, 24.647], [4.323, 7.073, 23.178], [5.695, 0.072, 24.651], [0.444, 0.072, 24.649], [4.31, 0.231, 15.023], [0.145, 1.956, 20.446], [9.691, 3.566, 21.151], [9.573, 7.072, 23.176], [9.422, 4.172, 17.673], [3.94, 7.773, 16.577], [6.814, 0.288, 16.183], [0.939, 1.565, 16.684], [5.831, 1.096, 15.07], [5.644, 2.626, 15.733], [8.815, 4.566, 12.218], [7.526, 10.128, 17.889], [1.556, 1.896, 14.196], [1.122, 0.343, 19.285], [0.74, 6.73, 17.578], [6.56, 0.751, 18.869], [9.18, 0.075, 17.662], [9.569, 6.402, 17.119], [1.042, 9.344, 15.886], [0.652, 10.476, 17.356], [9.835, 2.671, 18.69], [1.751, 6.341, 16.199], [2.802, 10.191, 17.449], [3.508, 4.192, 12.879], [7.828, 3.827, 16.845], [7.69, 9.103, 19.598], [1.557, 3.423, 20.258], [8.066, 7.295, 12.198], [3.452, 6.539, 15.521], [2.53, 4.636, 14.289], [4.564, 8.645, 19.148], [3.201, 7.067, 19.753]]}, "structure_after_r2SCAN": {"cell_angstrom": [10.5, 10.5, 30.0], "elements": "O O O O Si O O Si O O O Si O O Si O O Si O O O O O O O O O O Si O Si O Si O O Si O Si O O O O Si O Si O O Si O O Si Si Si O O Si O O O O O Si Si O Si Si O Si Si Si O O O O O O O O O O O Hf Hf O Hf Hf O O O O O O O O O O O O O Hf O Hf O Hf O O O Hf O O O O Hf O O O O O Hf O Hf O Hf Hf Hf Hf Hf Hf Hf Hf O O O Hf Hf O O Hf O O O Hf O Hf Nb O O O V O O V O O V O O O O Nb O O O V O O O O V O O V", "tags": "1011110101001111001100110100100110001000100101010101011100000001010010011121111122212121112221212222221212111222111122121121111121221222222211121111111111111111111111111111", "positions_angstrom": [[4.148, 1.983, 9.802], [8.316, 8.392, 5.473], [4.411, 5.613, 12.406], [0.883, 10.285, 12.608], [1.173, 1.391, 12.681], [6.231, 1.045, 13.286], [6.318, 6.711, 5.295], [2.76, 2.417, 10.538], [1.421, 1.264, 5.549], [6.179, 0.55, 10.574], [6.534, 1.057, 5.974], [5.37, 5.598, 5.986], [3.884, 9.887, 10.121], [4.41, 5.326, 9.722], [8.558, 8.671, 11.47], [-0.004, 2.378, 12.1], [9.181, 1.003, 5.615], [1.27, 0.757, 8.846], [8.028, 10.009, 12.203], [7.975, 2.113, 11.605], [0.269, 9.429, 5.75], [5.67, 9.144, 5.782], [6.658, 5.489, 11.036], [3.227, 7.522, 8.96], [2.613, 5.385, 7.59], [8.455, 5.185, 18.99], [7.86, 4.992, 8.151], [8.038, 2.604, 7.332], [5.141, 6.005, 11.014], [3.978, 0.631, 5.75], [2.709, 4.539, 6.206], [9.085, 6.125, 10.132], [3.584, 8.332, 10.325], [3.137, 3.019, 6.503], [5.168, 0.045, 8.047], [8.206, 8.943, 8.374], [1.01, 10.082, 9.888], [0.126, 0.5, 6.132], [1.202, 4.577, 5.613], [2.591, 0.856, 7.919], [1.443, 2.183, 9.616], [9.595, 8.329, 7.795], [6.825, 8.054, 6.056], [4.917, 7.616, 10.93], [2.78, 1.459, 6.418], [2.656, 3.914, 11.17], [8.992, 4.563, 5.811], [8.173, 5.86, 11.467], [10.44, 6.802, 5.821], [2.53, 1.438, 11.798], [10.389, 5.257, 6.294], [1.0, 9.291, 11.316], [3.793, 6.082, 8.43], [10.15, 8.456, 11.421], [9.412, 3.586, 9.9], [7.075, 0.808, 11.912], [3.939, 5.173, 5.318], [8.042, 10.459, 7.808], [7.034, 8.044, 7.685], [0.086, 0.824, 7.745], [4.993, 6.322, 7.387], [9.786, 8.22, 6.18], [7.77, 4.099, 6.801], [8.043, 8.834, 9.946], [9.235, 4.966, 9.02], [4.887, 0.527, 9.59], [6.305, 4.276, 6.143], [5.329, 0.082, 6.424], [9.205, 3.146, 11.46], [7.97, 1.132, 6.696], [10.423, 5.112, 7.928], [2.288, 8.317, 11.312], [9.797, 8.046, 18.32], [6.037, 5.738, 17.991], [5.079, 6.98, 24.358], [9.303, 7.026, 20.711], [6.89, 8.437, 17.061], [3.166, 1.606, 19.124], [4.253, 5.497, 15.438], [2.527, 3.582, 16.902], [7.841, 1.728, 22.596], [1.121, 8.725, 23.984], [3.708, -0.024, 22.885], [-0.544, 3.948, 15.837], [8.955, 3.478, 22.885], [-0.41, 5.119, 20.274], [5.119, 5.223, 22.402], [2.62, 7.642, 14.006], [4.208, 3.051, 13.173], [6.366, 3.404, 20.428], [7.52, 6.974, 24.41], [2.269, -0.024, 24.409], [2.592, 5.226, 22.597], [1.684, 8.792, 20.2], [-0.172, 6.978, 24.356], [3.794, 3.584, 20.732], [5.079, 3.476, 24.36], [-0.129, 8.724, 22.399], [2.269, 3.476, 24.412], [1.12, 5.226, 23.984], [7.52, -0.025, 24.409], [6.373, 8.725, 23.986], [4.805, 3.399, 18.459], [1.121, 1.724, 23.985], [1.44, 6.158, 20.34], [-0.131, 5.226, 22.398], [1.665, 7.394, 18.072], [-0.286, 8.827, 20.234], [3.95, 7.032, 20.796], [2.592, 1.727, 22.596], [7.843, 8.725, 22.595], [7.84, 5.227, 22.594], [5.264, 4.289, 16.763], [0.301, 5.184, 18.197], [6.434, 6.784, 20.249], [3.458, 5.513, 18.829], [7.52, 3.477, 24.412], [5.119, 1.718, 22.402], [2.496, 9.352, 15.281], [-0.131, 1.717, 22.4], [5.337, 5.024, 20.071], [9.215, 0.016, 20.752], [6.372, 1.724, 23.986], [5.344, 8.572, 20.334], [1.272, 3.332, 15.441], [2.648, 3.542, 18.913], [2.736, 10.134, 19.116], [7.569, 7.042, 18.515], [3.706, 3.477, 22.889], [5.094, 1.908, 20.081], [2.269, 6.976, 24.41], [5.12, 8.724, 22.402], [4.216, -0.086, 20.707], [8.958, -0.023, 22.883], [6.372, 5.226, 23.987], [2.592, 8.726, 22.595], [-0.171, 3.478, 24.354], [3.707, 6.978, 22.886], [5.079, -0.023, 24.358], [-0.172, -0.024, 24.356], [3.951, 0.089, 14.716], [-0.507, 1.857, 20.121], [9.084, 3.467, 20.852], [8.957, 6.977, 22.883], [8.822, 4.092, 17.326], [3.326, 7.803, 16.312], [6.349, 0.246, 16.029], [0.433, 1.622, 16.492], [5.406, 1.026, 14.878], [5.069, 2.512, 15.573], [8.827, 4.564, 12.224], [7.036, 10.015, 17.702], [1.496, 1.804, 14.179], [0.575, 0.258, 19.018], [0.122, 6.633, 17.286], [6.052, 0.646, 18.696], [8.683, -0.034, 17.482], [8.966, 6.29, 16.812], [0.484, 9.43, 15.534], [0.144, 10.494, 17.057], [9.199, 2.592, 18.369], [1.174, 6.256, 15.904], [2.243, 10.135, 17.141], [3.323, 4.293, 12.78], [7.201, 3.82, 16.523], [7.149, 8.982, 19.355], [0.935, 3.292, 19.932], [8.058, 7.302, 12.203], [2.876, 6.546, 15.276], [2.123, 4.621, 14.04], [4.004, 8.57, 18.85], [2.609, 6.952, 19.455]]}, "run_times": ["melt and quench of 2 cells with the learned potential PET-MAD, 64 runs (172 atoms): 3,737 to 7,446 s each on 4 vCPUs (AMD EPYC, Intel Xeon).", "r²SCAN relaxation, 128 runs (172 atoms): 113 to 1,363 s each on 16 vCPUs (AMD EPYC, Intel Xeon).", "HSE06 single point, 4 runs (172 atoms): 660 to 1,230 s each on 16 vCPUs (AMD EPYC, Intel Xeon)."]}